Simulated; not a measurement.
{"formula": "Ca2AgAu3Zn4", "space_group": "P-4m2", "property": "relaxed structure and formation energy", "method": {"name": "r²SCAN", "program": "our DFT code", "known_error": "On alloys and other crystals with few anions or none in our tests, it missed measured formation enthalpies by 0.05 eV per atom and volumes by 1.5% on average. Its competing phases and elements may have used any of our builds. Put on one zero, their energies agreed within 0.13 meV per atom in nine of ten, but about one magnetic run in fifty ended in another state."}, "notes": ["A learned potential took the relaxation's first steps, and DFT finished it. No distortion of lower symmetry was looked for, except any that an order of spins or orbitals brings, so the crystal may be unstable against one.", "The values with spin–orbit coupling rest on a further run, with no atom moved. All the others leave it out. In our tests on six compounds, our DFT code and VASP differed by 0.01 eV per atom on average in the coupling's effect on the formation energy.", "The hull is built from a list of measured and predicted phases of these elements, in the same method. Most of those were relaxed by a learned potential and then loosely by DFT, which in a few left the potential's cell as it was.", "In our tests the cohesive energies of 22 transition metals missed by 0.4 eV per atom on average, and a compound carries its elements' errors in proportion.", "The states at the Fermi level are averaged over about 0.1 eV.", "A label such as Au1 counts that element's sites, in the structure's order.", "The formation energy is relative to fcc Ca, fcc Ag, fcc Au and hcp Zn.", "Our list of phases has no other structure of this formula, so none was compared."], "values": {"formation_energy_eV_per_atom": -0.468, "energy_above_hull_meV_per_atom": 26, "cohesive_energy_eV_per_atom": 2.79, "band_gap_eV": 0.0, "states_at_fermi_level_per_eV_per_atom": 0.39, "unenhanced_sommerfeld_coefficient_mJ_per_K2_per_mol_of_atoms": 0.92, "density_g_per_cm3": 8.7, "volume_Å3_per_atom": 19.86, "magnetic_order": "none", "formation_energy_with_spin_orbit_eV_per_atom": -0.481, "band_gap_with_spin_orbit_eV": 0.0, "states_at_fermi_level_with_spin_orbit_per_eV_per_atom": 0.38, "dimensions_of_bonding": 3, "is_polar": false, "nearest_neighbours_Å": {"Au–Zn": 2.53, "Ag–Zn": 2.61, "Ca–Au": 3.19}, "neighbours": {"Ca": "6 Au (4 at 3.19 and 2 at 3.56 Å), 8 Zn (4 at 3.24 and 4 at 3.49 Å) and 2 Ag at 3.56 Å", "Ag": "4 Zn at 2.61 Å, 4 Au at 2.95 Å and 4 Ca at 3.56 Å [distorted cuboctahedron]", "Au1": "4 Zn at 2.61 Å, 4 Ag at 2.95 Å and 4 Ca at 3.56 Å [distorted cuboctahedron]", "Au2": "5 Zn (1 at 2.53 and 4 at 2.63 Å) and 4 Ca at 3.19 Å", "Zn1 and Zn2": "4 Au at 2.63 Å, 4 Zn at 2.95 Å and 4 Ca at 3.49 Å [distorted cuboctahedron]", "Zn3": "3 Au (1 at 2.53 and 2 at 2.61 Å), 2 Ag at 2.61 Å and 4 Ca at 3.24 Å"}, "lowest_mixture_of_other_formulas": [{"formula": "Ca3Au4Zn4", "space_group": "Immm", "share_of_atoms": 0.55, "formation_energy_eV_per_atom": -0.619, "structure_is_by_analogy": true}, {"formula": "CaAu2Zn4", "space_group": "P4_2/mnm", "share_of_atoms": 0.35, "formation_energy_eV_per_atom": -0.439, "structure_is_from": "Alexandria"}, {"formula": "Ag", "share_of_atoms": 0.1}], "energy_above_that_mixture_meV_per_atom": 26}, "structure": {"cell": {"a": 4.179, "c": 11.372}, "sites": [["Ca", "2g", 0, 0.5, 0.2539], ["Ag", "1a", 0, 0, 0], ["Au", "1b", 0.5, 0.5, 0], ["Au", "2g", 0, 0.5, 0.6404], ["Zn", "1c", 0.5, 0.5, 0.5], ["Zn", "1d", 0, 0, 0.5], ["Zn", "2g", 0, 0.5, 0.8626]], "relaxed_in": "r²SCAN", "before_relaxation": {"source": "a calculated one from the Alexandria database", "space_group": "P-4m2", "cell": {"a": 4.409, "c": 10.73}, "sites": [["Ca", "2g", 0, 0.5, 0.2508], ["Ag", "1a", 0, 0, 0], ["Au", "1b", 0.5, 0.5, 0], ["Au", "2g", 0, 0.5, 0.6341], ["Zn", "1c", 0.5, 0.5, 0.5], ["Zn", "1d", 0, 0, 0.5], ["Zn", "2g", 0, 0.5, 0.8689]]}}, "notes_on_the_results": {"notes": ["No lower state came from starting with parallel spins."]}, "run_times": {"relaxation_and_ground_state": ["The learned potential PET-MAD, first guess at the structure, which DFT may not use (10 atoms): 10 s on 4 vCPUs (AMD EPYC).", "Our DFT code, r²SCAN single point, 5 runs (10 atoms): from 12 s (196 k-points, light settings) to 26 s (432 k-points) on 4 vCPUs (AMD EPYC), summing to 1.7 min.", "Our DFT code, r²SCAN relaxation, 2 runs (10 atoms, 5 steps): 12 s (196 k-points) and 22 s (432 k-points) on 16 vCPUs (AMD EPYC).", "Our DFT code, r²SCAN single point with band energies (10 atoms, 256 k-points, bands at 121 k-points): 18 s on 16 vCPUs (AMD EPYC).", "Our DFT code, r²SCAN single point with density of states (10 atoms, 147 k-points, 1,176-point k-mesh for the density of states): 19 s on 16 vCPUs (AMD EPYC).", "Our DFT code, r²SCAN+SOC single point with density of states (10 atoms, 147 k-points, 1,176-point k-mesh for the density of states): 66 s on 16 vCPUs (AMD EPYC).", "Together these used 44 vCPU-minutes."]}}